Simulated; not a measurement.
{"formula": "MgCdO2", "space_group": "Cm", "property": "point defect", "of": {"defect": "O vacancy", "site": ["O", "2a", 0.3088, 0, 0.4593]}, "method": {"name": "HSE06 supercell at one k-point, with the atoms held where r²SCAN left them after a search in PBEsol, and corrected for its size", "program": "VASP 6.6.1, with our DFT code for the band gap and the permittivities, and pydefect 0.10.1 for the correction", "known_error": "Seven anion vacancies' levels were 0.5 eV from measured ones on average."}, "notes": ["The remaining notes are on the crystal's structure and ground state.", "The gap of an oxide of Zn, Cd, In or tetravalent Sn in r²SCAN is often half the real one."], "caution": "Some of these results are doubtful; see the notes after them.", "structure": {"cell": {"a": 11.229, "b": 3.363, "c": 5.952, "beta": 99.67}, "sites": [["Mg", "2a", 0, 0, 0], ["Mg", "2a", 0.2581, 0, 0.7583], ["Cd", "2a", 0.5074, 0, 0.5137], ["Cd", "2a", 0.7488, 0, 0.2342], ["O", "2a", 0.0811, 0, 0.7308], ["O", "2a", 0.3088, 0, 0.4593], ["O", "2a", 0.549, 0, 0.1668], ["O", "2a", 0.8222, 0, 0.9148]], "relaxed_in": "r²SCAN", "starting_structure": "a calculated one from the Alexandria database"}, "values": {"host_band_gap_eV": 2.42, "stable_charges": [2, 0], "further_charges_may_be_stable": true, "transition_levels": [{"charges": "+2/0", "above_valence_band_eV": 1.31, "below_conduction_band_eV": 1.11}]}, "ground_state": {"method": "r²SCAN", "program": "our DFT code", "energy_above_hull_meV_per_atom": 121, "magnetic_order": "none"}, "notes_on_the_results": {"notes": ["Charges from +2 to 0 were calculated, in a supercell of 72 atoms whose images lie 10.1 Å apart. There, at one mean-value k-point, away from Γ, VASP relaxed nine defect structures with PBEsol, and then, with r²SCAN, the best at each charge that the defect held. A relaxation stops, often at its first step in the second functional, once it is predicted to gain under 4 meV more in the first or 8 meV in the second, and that gain is counted. One that runs out of steps may have up to 50 meV left. The size correction (after Kumagai and Oba) uses a static permittivity of 7.3 to 8.1 by axis. Of three sites it is on the one that is lowest at a charge of +2, by 0.41 and 0.90 eV in PBEsol. Its other charges were started only there, and on another site its levels may differ. Of the four sites that O has, only three were calculated.", "VASP then ran HSE06 on three of the defect's structures and on the perfect cell, with the atoms held. Those are the states that were stable in r²SCAN or might become so, and the hybrid hasn't tested any other charge. The valence-band top is the perfect cell's highest level, moved by r²SCAN's step from its k-point to the true top, and the gap of 2.4 eV is HSE06's by our DFT code.", "As the Fermi level rises through the gap, the defect's charge goes from +2 to 0. (+2/0) lies 1.31 eV above the valence-band top and 1.11 eV below the conduction-band bottom. It takes more than one electron at once, but there the charge +1 lies 0.05 eV higher, so near that a negative U isn't shown. No negative state was found to be stable in the gap.", "Counting from the valence-band top, the study from r²SCAN's energies, in the same gap, has (+2/0) at 1.26 eV.", "At a charge of +2, its nearest Mg (at first 1.96 Å away) moves about 0.4 Å outwards, and its 3 nearest Cd (at first 2.19 Å away) move about 0.35 Å outwards. At a charge of 0, its nearest Mg (at first 1.96 Å away) moves about 0.15 Å outwards, and its 3 nearest Cd (at first 2.19 Å away) move about 0.3 Å inwards.", "No run was made at a negative charge, since the search stops where PBEsol shows no level of the defect's own for more electrons, so such a state isn't ruled out.", "HSE06 often makes so wide a gap too narrow, by a few tenths of an eV or, in the widest, by over 2 eV, so levels may lie further from one edge or both than is given, and one just inside the true gap may be missed.", "The remaining notes are on the crystal's structure and ground state.", "Another structure of this formula, one from OQMD in space group R-3m, lies 62 meV per atom below the crystal."]}, "run_times": {"this_property": ["Our DFT code, r²SCAN single point (8 atoms, 80 k-points): 5 s on 4 vCPUs (AMD EPYC).", "Our DFT code, HSE06 single point (8 atoms, 128 k-points): 41 s on 16 vCPUs (AMD EPYC).", "Our DFT code, r²SCAN single point with band energies (8 atoms, 225 k-points, bands at 4 k-points): 7 s on 4 vCPUs (AMD EPYC).", "Our DFT code, r²SCAN DFPT Γ-point phonons, permittivity and Born charges with their ground state (8 atoms, 216 k-points, further k-points of its own for the field's response): 83 s on 16 vCPUs (AMD EPYC).", "pydefect, finite-size charge corrections, 10 runs: 2 to 3 s each on 4 vCPUs (AMD EPYC), summing to 22 s.", "Its runs, timed or not, include those on the perfect crystal, and the semilocal search for the defect's structures."]}}